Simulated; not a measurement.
{"formula": "K2TlMnCl8", "space_group": "P-1", "property": "effective masses", "method": {"name": "r²SCAN+U+rVV10 without spin–orbit coupling or phonons, as the bare bands' conductivity masses, averaged over each edge's carriers at 300 K", "program": "The DFT code and BoltzTraP2 26.3.1"}, "notes": ["A carrier's mass is the harmonic mean over directions.", "The distance to the next band is the least at one k-point, among the states within 0.1 eV of the edge.", "A density-of-states mass is that of one band with both spins which would hold as many carriers.", "The moments are held in their order, which a real crystal may have lost at 300 K. Another order, even of nearly the same energy, can halve or double a heavy mass.", "These masses can depend strongly on the U, and with the same U two codes differed by a quarter in one of our tests. Real carriers in such a crystal may hop as small polarons, which are left out.", "Coordinates of k are in the reciprocal axes of the conventional cell.", "The remaining notes are on the crystal's structure and ground state.", "In our tests on five chlorides and bromides, the gap in r²SCAN with a U was up to 1.5 eV too narrow.", "r²SCAN+U+rVV10 can choose the wrong magnetic order, or give one to a crystal that really has none."], "caution": "Some of these results are doubtful; see the notes after them.", "values": {"electron_mass_mₑ": 3.3, "electron_masses_by_direction_mₑ": {"along [10−1]": 1.2, "at 9° from [111]": 14, "at 18° from the normal to the ac plane": 35}, "electron_density_of_states_mass_mₑ": 3.7, "effective_density_of_conduction_states_at_300_K_per_cm3": 1.8e+20, "conduction_bottom_at": "zone-boundary point k = (0, 0.5, 0)", "distance_to_the_next_conduction_band_of_its_spin_eV": 1.2, "distance_to_the_conduction_bottom_of_the_other_spin_eV": 1.08, "hole_mass_mₑ": 4.6, "hole_masses_by_direction_mₑ": {"at 2° from a": 1.7, "at 22° from [1−1−1]": 27, "at 15° from [01−1]": 47}, "hole_density_of_states_mass_mₑ": 5.0, "effective_density_of_valence_states_at_300_K_per_cm3": 2.8e+20, "valence_top_at": "zone-boundary point k = (0, 0, 0.5)", "distance_to_the_next_valence_band_of_its_spin_eV": 0.33, "distance_to_the_valence_top_of_the_other_spin_eV": 0.44}, "structure": {"cell": {"a": 6.665, "b": 7.2, "c": 7.806, "alpha": 75.06, "beta": 72.34, "gamma": 71.24}, "sites": [["K", "2i", 0.4083, 0.3575, 0.3142], ["Tl", "1a", 0, 0, 0], ["Mn", "1b", 0, 0, 0.5], ["Cl", "2i", 0.152, 0.6666, 0.5632], ["Cl", "2i", 0.1839, 0.6427, 0.02], ["Cl", "2i", 0.2565, 0.0244, 0.2121], ["Cl", "2i", 0.2522, 0.0682, 0.6659]], "relaxed_in": "r²SCAN+U+rVV10 (U = 1.7 eV on Mn)", "starting_structure": "a calculated one from the Alexandria database"}, "ground_state": {"method": "r²SCAN+U+rVV10", "program": "dft", "energy_above_hull_meV_per_atom": 31, "magnetic_order": "ferromagnetic", "kind_of_order_is_decided_in_this_method": false}, "notes_on_the_results": {"notes": ["The gap of these bands, 0.97 eV, is well under HSE06's, 2.06, but HSE06 can overstate the gaps of such compounds, so either may be the nearer.", "The remaining notes are on the crystal's structure and ground state.", "The magnetic order is undecided, since the lowest states are too close to rank with confidence.", "The gap depends on the order: in r²SCAN+U+rVV10 and on the same k-points, another state, with opposed spins and no net moment, has a gap that is 0.09 eV wider."], "on_the_method": {"known_error": "We have no test on magnets or on bands as narrow as its electrons' and holes', whose masses depend strongly on the functional and the U, and whose real carriers often hop as small polarons."}}, "run_times": {"this_property": ["r²SCAN+U+rVV10 single point with band energies, 5 runs (12 atoms, 144 k-points, spin-polarised): from 25 s (bands at 304 k-points) to 83 s (bands at 320 k-points) on 16 vCPUs, summing to 3.9 min.", "BoltzTraP2, band interpolation and Boltzmann transport (12 atoms, 4 bands, 621 irreducible k-points): 8 s on 4 vCPUs (AMD EPYC).", "Together these used 63 vCPU-minutes."]}}